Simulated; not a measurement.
{"property": "capture of carriers at a defect's level", "host": "α-quartz SiO₂", "formula": "SiO2", "space_group": "P3_221", "defect": "B on a site of Si next to an interstitial Na", "symbol": "B_Si–Na_i", "level": "(+1/0)", "series": ["Capture at the levels of B_Si–Na_i in α-quartz SiO₂", "Capture at the (+1/0) level of B_Si in α-quartz SiO₂, alone and with a neighbouring defect", "Capture at the (+1/0) level of Na_i in α-quartz SiO₂, alone and with a neighbouring defect"], "method": "Every value is calculated by DFT, and not measured, in our plane-wave PAW DFT code. Each is under its method's name: the screened hybrid HSE06; DD-r²SCAN, which is r²SCAN with a share of 1/ε∞ = 0.417 of unscreened exact exchange; the middle-range hybrid HISS; or plain r²SCAN, whose gap is too narrow. The cell has 144 sites, on r²SCAN's lattice, with one mean-value k-point and smooth cutoffs centred on 510 eV (HSE06 and HISS) and 540 eV (DD-r²SCAN and r²SCAN). Each charge's start came from a search of many sites, shapes and spins in r²SCAN and HSE06, on an earlier build. HSE06 relaxed those starts. To find two states that a downhill path joins, one charge's structure is then given the other charge and relaxed. Each method relaxed both states at those spins, and followed each along the line through the minima, with closed shells kept unpolarised. Lower electronic states were searched for at both minima's structures, and not at the other points. The points take a looser SCF tolerance than the default, which moved a test's energy by under 0.2 meV. Where the carrier leaves its orbital on the defect, the difference of the two curves is extended as a straight line. Levels have Kumagai and Oba's correction (Phys. Rev. B 89, 195205), and count from that method's own band edges. The ions beyond the cell are added, as a second vibration that a point charge displaces, to the relaxation energies, Huang–Rhys factors, light, barriers and cross-sections. Cross-sections follow Alkauskas, Yan and Van de Walle (Phys. Rev. B 90, 075202), on each method's anharmonic curves. All take HSE06's electron–phonon coupling with the bands within 26 meV of the edge, uncorrected for the cell's charge, and a point charge's Sommerfeld factor at HSE06's harmonic mean mass. That analysis is by our own code. There is no spin–orbit coupling, dispersion term, vibrational entropy or narrowing of the gap by vibrations.", "lab_check": {"result": "This kind missed most of the marks that were set before it was compared with measurements. Only its levels passed. The figures are HSE06's, mostly for Si, Ge and GaN, and no gate oxide or silicon nitride was checked.", "levels": "Passed in HSE06 and DD-r²SCAN, and missed in the other two. 55 of 57 were found, and missed by 0.13 eV on average (10% of the gap), and by up to 0.67. DD-r²SCAN's missed by 0.13, HISS's by 0.18 and r²SCAN's by 0.28. Differences within a host missed by 0.14 eV, which is 90% of their mean size, though those over 0.2 eV had the right sign in 93% of pairs. The only three in oxides (Ga₂O₃ and ZnO) were all about 0.4 eV too shallow (34 to 71% of their depth). HSE06's gaps of GaN and AlN are 8% too narrow, and the other hybrids' 5 to 16% too wide. Oxides' gaps may be further off.", "relaxation_energies": "Missed. 20 were too large by 0.17 eV on average (53% of the measured mean), as an offset and not a factor, and the other hybrids' were larger still. In GaN about 0.07 eV of that comes from how the measured ones are defined. Changes within a host were good to 28%, and those over 0.1 eV had the right sign in 96% of pairs. Ten phonon energies were 37% too low, largely as they leave out the ions beyond the cell.", "light": "Missed. All 16 energies were too low, by 0.45 eV on average (17%; DD-r²SCAN's missed by 12% and HISS's by 11%) and by up to 1.3 in ZnO, though changes over 0.2 eV within a host all had the right sign. Ten widths in GaN were within 11% on average, but their order was unreliable.", "cross_sections": "Missed badly. 30 of 44 got a value. The 16 that release under three times their relaxation energy were off by a median factor of 10, and by up to 10⁵. The other 14 were off by a median factor of about 6,000, and by up to 10¹⁰ or more, nearly all too low, as were all 7 at attractive centres.", "barriers": "Missed. The cross-sections' own had a value for only 11, which missed by 0.02 eV on average, or as much as their size. Of the 16 classical barriers on the curves, 8 were under 0.1 eV, and the rest were 0.12 to 2.3 eV. So a high barrier or a small cross-section here doesn't show that the real capture is slow."}, "known_error": "A random sample, of 69 levels of 25 defects, was repeated in HSE06 in a cell about twice as large, at one k-point. In gaps over 2 eV the levels moved by 0.3% of the gap on average, the relaxation energies by 1.5% of their mean and the barriers by 5% of theirs. In narrower gaps those were 1.3%, 7% and 27%, the last mostly in a few cases. Cross-sections typically moved under twofold, but at worst by over 10⁵ (in Ge). By the later, fuller set of those repeats, about one in nine distances between the minima, and one in seven Huang–Rhys factors, moved by 10% or more. Searching 26 crossings in all coordinates changed their barriers by about 20% of their mean, and lowered 5 by over 0.1 eV. In a small cell, VASP's HSE06 repeated 172 sums of the two relaxation energies to 0.3% of their mean in the wider gaps, and to 0.5% in the narrower. In one more it ended in another electronic state, and was 55% higher. A barrier that rests on an extended curve is rough. Searching 61 defects again, with three times the random moves, found a lower state at 7 of their 183 stable charges (4%).", "definitions": "Q is the mass-weighted distance along the straight line from the higher charge's minimum (x = 0) to the lower's (x = 1). A charge's relaxation energy is its energy at the other's structure above its own minimum. Its phonon energy is from the cell's curvature along Q about that minimum, and its Huang–Rhys factor counts the phonons in its relaxation. A barrier on the curves is the least classical energy at which the two states meet, with the carrier at its band's edge. Tunnelling or a crossing off the line can make a real activation energy far lower, and a repulsive centre's field adds to it. Marcus's is (released − λ)²/4λ, for the mean relaxation energy λ, where the two are within twofold. A capture is inverted if it releases more than the final charge's relaxation energy. Light's energies are vertical ones, between the level and that band's edge. They're given where they lie in the gap and both charges keep the carrier on the defect, and don't show that it glows. A width is at half height, for a Gaussian. It takes one vibration along the line for all those in the cell, and so is narrower than they would give wherever soft and stiff ones both take part. A cross-section is for direct capture by many phonons alone, into one final structure, and is the coefficient over √(3kT/m), with the density-of-states mass. It leaves out capture through excited or hydrogen-like states, other vibrations, Auger capture and light, so a real one can be far larger. The carrier is taken to be in its band, though many oxides trap holes by themselves. A host's atom between the sites, with an empty site beside it, has sometimes just swung aside by about 1 Å, with its bonds whole. A small v is a vacancy.", "notes_with_values_in_HSE06_unless_they_name_another_method": ["Some of these results are doubtful; see the notes after them."], "band_gap_eV": {"HSE06": 7.82, "DD-r²SCAN": 10.58, "HISS": 8.97, "r²SCAN": 6.61}, "level_above_valence_band_eV": {"HSE06": 1.06, "DD-r²SCAN": 2.92, "HISS": 1.72, "r²SCAN": 0.27}, "distance_between_the_minima_u½Å": {"HSE06": 5.35, "DD-r²SCAN": 5.49, "HISS": 5.39, "r²SCAN": 5.19}, "longest_move_of_an_atom_Å": {"HSE06": 0.61, "DD-r²SCAN": 0.63, "HISS": 0.62, "r²SCAN": 0.6}, "part_of_each_relaxation_energy_from_ions_beyond_the_cell_eV": 0.33, "states": [{"charge": 1, "net_spin_μB": 1, "structure_in_HSE06": "One Na lies between the sites, with 6 O at 2.20 to 2.61 Å, 1 B at 2.82 Å and 1 Si at 2.84 Å. One B lies 0.83 Å from a 4-fold site of Si, with 3 O at 1.35 to 1.39 Å. Those two atoms are 2.82 Å apart.", "relaxation_is_a_rough_one_from_an_extended_curve_in": "r²SCAN", "relaxation_energy_eV": {"HSE06": 1.18, "DD-r²SCAN": 1.98, "HISS": 1.7, "r²SCAN": 1.11}, "phonon_energy_meV": {"HSE06": 27, "DD-r²SCAN": 28, "HISS": 28, "r²SCAN": 27}, "Huang_Rhys_factor": {"HSE06": 34.0, "DD-r²SCAN": 62.0, "HISS": 52.0, "r²SCAN": 32.0}}, {"charge": 0, "net_spin_μB": 0, "structure_in_HSE06": "One Na lies between the sites, with 6 O at 2.13 to 2.54 Å and 1 B at 2.64 Å. One B lies 0.30 Å from a 4-fold site of Si, with 4 O at 1.43 to 1.51 Å. Those two atoms are 2.64 Å apart.", "relaxation_energy_eV": {"HSE06": 2.29, "DD-r²SCAN": 2.37, "HISS": 2.4, "r²SCAN": 2.1}, "phonon_energy_meV": {"HSE06": 59, "DD-r²SCAN": 60, "HISS": 60, "r²SCAN": 57}, "Huang_Rhys_factor": {"HSE06": 36.0, "DD-r²SCAN": 37.0, "HISS": 37.0, "r²SCAN": 34.0}}], "electron_capture": {"reaction": "B_Si–Na_i(+1) + e⁻ → B_Si–Na_i(0)", "centre": "attractive", "energy_released_eV": {"HSE06": 6.77, "DD-r²SCAN": 7.66, "HISS": 7.25, "r²SCAN": 6.34}, "barrier_on_the_curves_eV": {"HSE06": "over 2.5", "DD-r²SCAN": "over 2.5", "HISS": "over 2.5", "r²SCAN": "over 2.5"}, "Marcus's_barrier_eV": {"HSE06": "over 2.5", "DD-r²SCAN": "over 2.5", "HISS": "over 2.5", "r²SCAN": "over 2.5"}, "emitted_light_eV": {"HSE06": 4.48, "DD-r²SCAN": 5.28, "HISS": 4.85, "r²SCAN": 4.23}, "its_width_at_0_K_eV": {"HSE06": 0.57, "DD-r²SCAN": 0.57, "HISS": 0.57, "r²SCAN": 0.56}, "absorbed_light_that_frees_the_carrier_eV": {"DD-r²SCAN": 9.64, "HISS": 8.95}, "doubts_on_the_cross_section": "An attractive centre often captures much faster through its hydrogen-like states.", "direct_multiphonon_cross_section_at_300_K_cm²": {"HSE06": "under 1e-24", "DD-r²SCAN": "under 1e-24", "HISS": "under 1e-24", "r²SCAN": "under 1e-24"}, "in_HSE06": {"coupling_eV_per_u½Å": 0.0075, "coupling_taken_at": "B_Si–Na_i(+1)", "Sommerfeld_factor_at_300_K": 25.0}}, "hole_capture": {"reaction": "B_Si–Na_i(0) + h⁺ → B_Si–Na_i(+1)", "centre": "neutral", "energy_released_eV": {"HSE06": 1.06, "DD-r²SCAN": 2.92, "HISS": 1.72, "r²SCAN": 0.27}, "barrier_rests_on_an_extended_curve_in": "HSE06, DD-r²SCAN, HISS and r²SCAN", "barrier_on_the_curves_eV": {"HSE06": "0.0 to 0.2, by where the extension begins", "DD-r²SCAN": 0.13, "HISS": 0.03, "r²SCAN": 0.32}, "Marcus's_barrier_eV": {"HSE06": 0.07, "DD-r²SCAN": 0.06, "HISS": 0.01, "r²SCAN": 0.28}, "emitted_light_eV": {"DD-r²SCAN": 0.94}, "absorbed_light_that_frees_the_carrier_eV": {"HSE06": 3.34, "DD-r²SCAN": 5.3, "HISS": 4.12, "r²SCAN": 2.37}, "direct_multiphonon_cross_section_at_300_K_cm²": {"DD-r²SCAN": 4.5e-16, "HISS": 2.8e-15, "r²SCAN": 6.1e-20}, "its_range_among_the_hybrids_in_decades": 0.8, "in_HSE06": {"coupling_eV_per_u½Å": 0.0062, "coupling_taken_at": "B_Si–Na_i(+1)", "Sommerfeld_factor_at_300_K": 1.0}}, "agreement_between_methods": {"the_level_lies": {"in the gap's lower half": "HSE06, DD-r²SCAN, HISS and r²SCAN"}, "the_lower_barrier_on_the_curves_is": {"the hole's": "DD-r²SCAN, HISS and r²SCAN"}, "the_electron's_capture_is": {"inverted": "HSE06, DD-r²SCAN, HISS and r²SCAN"}, "the_hole's_capture_is": {"not inverted": "HSE06 and r²SCAN", "inverted": "DD-r²SCAN and HISS"}, "range_of_λ_among_the_hybrids_as_percent_of_its_mean": 22}, "atoms_in_HSE06": {"orbital_that_takes_the_carrier": "By Löwdin's projections at x = 0.5 and one k-point, which can make like atoms differ, it has 78% on O4 (mostly p) and 6% on O6 (mostly p), and 1% on the half of the atoms that is furthest from the defect.", "bonds_and_near_distances_that_change_most_Å_from_+1_to_0": ["O4–B1 2.578 → 1.506", "O3–B1 1.391 → 1.513", "O5–Na1 2.612 → 2.502", "O2–B1 1.355 → 1.443", "O1–B1 1.349 → 1.426", "O3–Na1 2.201 → 2.128"], "columns": "atom | place at x = 0, in Å from the defect's middle | move to x = 1, in Å | moments at x = 0 and 1, in μB | Bader charges likewise", "nearest_atoms": ["Na1 | -1.37 -0.23 0.26 | -0.11 -0.06 -0.07 | 0.01 0.00 | 0.89 0.88", "B1 | 1.37 0.23 -0.26 | -0.33 -0.40 -0.33 | 0.00 0.00 | 2.45 2.46", "O1 | 1.99 0.41 -1.45 | -0.11 -0.11 -0.20 | 0.00 0.00 | -1.64 -1.65", "O2 | 1.66 -0.79 0.58 | 0.11 0.04 -0.07 | 0.02 0.00 | -1.65 -1.66", "O3 | 0.37 1.12 0.12 | -0.15 -0.14 -0.16 | 0.00 0.00 | -1.66 -1.65", "O4 | -0.30 -1.43 -1.33 | 0.35 0.26 0.19 | 0.85 0.00 | -0.90 -1.65", "O5 | -3.18 0.38 -1.52 | -0.04 0.03 0.05 | 0.00 0.00 | -1.68 -1.68", "Si1 | -0.22 -2.67 -2.43 | 0.08 0.35 0.20 | 0.04 0.00 | 3.33 3.35", "O6 | -1.21 -2.09 -3.55 | -0.01 0.22 0.18 | 0.06 0.00 | -1.64 -1.68", "O7 | -0.74 -3.99 -1.71 | 0.02 0.33 0.17 | 0.01 0.00 | -1.67 -1.68"]}, "curves_in_HSE06": {"columns": "x | Q in u½Å | the cell's energy in eV above its own minimum, of B_Si–Na_i(+1) | of B_Si–Na_i(0). Brackets mark a point that the curve leaves out, as one charge's electrons are changing their state there or before it, and a dash one that wasn't obtained.", "points": ["-0.93 | -4.97 | 2.593 | 6.271", "-0.69 | -3.69 | 1.404 | 4.714", "-0.46 | -2.47 | 0.614 | 3.537", "-0.25 | -1.31 | 0.165 | 2.671", "0.00 | 0.00 | 0.000 | 1.955", "0.17 | 0.89 | 0.067 | 1.576", "0.33 | 1.78 | 0.247 | 1.236", "0.50 | 2.67 | 0.499 | 0.897", "0.67 | 3.57 | 0.750 | 0.537", "0.83 | 4.46 | (0.870) | 0.188", "1.00 | 5.35 | (0.848) | 0.000", "1.16 | 6.20 | (1.166) | 0.359", "1.20 | 6.41 | (1.405) | 0.619", "1.27 | 6.82 | (2.190) | 1.455", "1.34 | 7.18 | (3.362) | 2.678"]}, "repeats": {"HSE06_in_72_sites_at_one_k_point": {"note": "An atom ended 0.3 Å from its start.", "level_above_valence_band_eV": 0.98, "distance_u½Å": 4.99, "relaxation_energies_eV": [1.12, 2.4], "barriers_eV": {"electron": "over 2.5"}}, "HSE06_in_288_sites_at_one_k_point": {"level_above_valence_band_eV": 1.08, "distance_u½Å": 5.89, "relaxation_energies_eV": [1.17, 2.31], "barriers_eV": {"electron": "over 2.5", "hole": "0.0 to 0.2, by where the extension begins"}, "cross_sections_at_300_K_cm²": {"electron": "under 1e-24"}}}, "host_crystal": {"primitive_cell_Å": ["4.9192 0.0000 0.0000", "-2.4596 4.2602 0.0000", "0.0000 0.0000 5.4160"], "supercell_matrix": [[-2, 1, 0], [-2, -3, 0], [2, 1, 2]], "nearest_image_Å": 13, "means_over_directions_in_r²SCAN": {"optical_permittivity": 2.4, "static_permittivity": 4.5, "mean_longitudinal_optical_phonon_meV": 124}, "masses_of_one_band_and_valley_in_HSE06": {"electron": {"density_of_states": 0.49, "harmonic_mean": 0.49}, "hole": {"density_of_states": 4.2, "harmonic_mean": 3.0}}}, "notes_on_the_results": {"notes_with_values_in_HSE06_unless_they_name_another_method": ["In HSE06, DD-r²SCAN and HISS the carrier changes its orbital on the defect between the minima. The curves keep to one orbital, so barriers beyond that change are less sure.", "In HSE06, DD-r²SCAN and HISS an atom moves by over 0.6 Å, so one straight vibration describes the change only roughly.", "A level that involves a strongly relaxed state can depend on the cell. "]}, "run_times": ["HSE06 relaxation and search for lower electronic states in our DFT code, 3 runs (145 atoms): 23 to 29 s each on one H100.", "HSE06 in our DFT code: both charges' relaxations, the points of both curves, and the searches for lower electronic states, 3 runs (73 to 289 atoms): 91 to 480 s each on one H100.", "HSE06 relaxation of the perfect supercell, and band edges in the primitive cell, in our DFT code, 3 runs (72 to 288 atoms): 14 to 18 s each on one H200.", "HSE06 electron–phonon couplings with the band edges in our DFT code, 2 runs (145 to 289 atoms): 118 to 397 s each on one H100.", "DD-r²SCAN in our DFT code: both charges' relaxations, the points of both curves, and the searches for lower electronic states (145 atoms): 252 s on one H100.", "DD-r²SCAN relaxation of the perfect supercell, and band edges in the primitive cell, in our DFT code (144 atoms): 14 s on one H200.", "HISS in our DFT code: both charges' relaxations, the points of both curves, and the searches for lower electronic states (145 atoms): 284 s on one H100.", "HISS relaxation of the perfect supercell, and band edges in the primitive cell, in our DFT code (144 atoms): 24 s on one H200.", "r²SCAN in our DFT code: both charges' relaxations, the points of both curves, and the searches for lower electronic states (145 atoms): 744 s on 32 vCPUs (AMD EPYC 9755).", "r²SCAN relaxation of the perfect supercell, and band edges in the primitive cell, in our DFT code (144 atoms): 10 s on 32 vCPUs (AMD EPYC).", "HSE06 search for the two states' crossing in all coordinates, in our DFT code (145 atoms): 1,053 s on one H100.", "two points in the RPA on HSE06's orbitals in our DFT code, in the small cell, 2 runs (73 atoms): 120 to 203 s each on one H100."]}